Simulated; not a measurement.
{"formula": "HoAl3Cl12", "space_group": "P3_112", "property": "orbital make-up of the electronic states", "method": {"name": "r²SCAN+rVV10, with Löwdin's projections of the states", "program": "our DFT code", "known_error": "In our tests on 61 crystals, our DFT code and VASP agreed within 0.05 eV on a centre and 1 point on a share nine times in ten, but another choice of orbitals often changes a share by 10 to 60% of itself, and typically moves a centre by 0.1 eV, or by 0.3 for an early metal's d and 0.7 for a metal's p."}, "notes": ["Our DFT code projects the states on free atoms' orbitals, made orthogonal by Löwdin's method, and our own script averages over energy, so counts and shares are approximate.", "A shell's centre is the mean energy of the middle 80% of its filled states, over all its element's atoms, and its marks are the means around their 10% and 90% points. Its count includes its share of the bonds, so a formally empty shell has one too.", "Energies are from the valence-band top, and states are counted down to −17 eV. A shell may have gaps between its marks, so its centre is a mean and needn't be a level. Weight in a distant band can pull a mark far out, and the centre too.", "The shares of the highest filled and the lowest empty state are means over any states that are degenerate with them. Those within 0.3 eV can differ, since a flatter band nearby can outweigh that state.", "The rest of the states lies in shells that aren't named, such as most elements' outer s, or in no orbital, as between the atoms. Most metals' empty p shells aren't projected on, so their neighbours' counts and shares take in part of that weight.", "The d shell of Ho is wide enough to take in part of the neighbours' states, so its weight in the filled states can be too high.", "The remaining notes are on the crystal's structure and ground state.", "Ho is calculated as trivalent, with its 4f electrons held in the core, so their moment and levels are left out. Its PAW file is pslibrary's, regenerated with an added f projector that was set by agreement with VASP.", "The gap in r²SCAN+rVV10 is usually too narrow, but the 4f levels that are left out, above all Pr's and Tb's, can really lie inside a wide gap, and make the real one narrower still."], "structure": {"cell": {"a": 10.323, "c": 15.286}, "sites": [["Ho", "3a", 0.1686, 0.8314, "1/3"], ["Al", "3b", 0.9291, 0.0709, "5/6"], ["Al", "6c", 0.0308, 0.4443, 0.2655], ["Cl", "6c", 0.0086, 0.1753, 0.5149], ["Cl", "6c", 0.0207, 0.4762, 0.6087], ["Cl", "6c", 0.1595, 0.3412, 0.2849], ["Cl", "6c", 0.1621, 0.5019, 0.8038], ["Cl", "6c", 0.2786, 0.1288, 0.3847], ["Cl", "6c", 0.5011, 0.1805, 0.8751]], "relaxed_in": "r²SCAN+rVV10", "starting_structure": "a calculated one from the Materials Project"}, "values": {"filled_shells": {"Ho 5d": {"electrons_per_atom": 1.6, "centre_eV": null, "lower_mark_eV": null, "upper_mark_eV": -1.5}, "Al 3p": {"electrons_per_atom": 1.4, "centre_eV": null, "lower_mark_eV": null, "upper_mark_eV": -1.6}, "Cl 3p": {"electrons_per_atom": 5.4, "centre_eV": -1.83, "lower_mark_eV": -3.8, "upper_mark_eV": -0.3}}, "shares_within_0.3_eV_of_the_valence_band_top_percent": {"Cl 3p": 98, "Al 3p": 1, "the rest": 1}, "shares_within_0.3_eV_of_the_conduction_band_bottom_percent": {"Ho 5d": 84, "Cl 3p": 9, "Al 3p": 1, "the rest": 6}, "shares_of_the_highest_filled_state_percent": {"Cl 3p": 99, "Al 3p": 1, "the rest": 1}, "shares_of_the_lowest_empty_state_percent": {"Ho 5d": 84, "Cl 3p": 8, "Al 3p": 1, "the rest": 7}}, "ground_state": {"method": "r²SCAN+rVV10", "program": "our DFT code", "energy_above_hull_meV_per_atom": 37, "magnetic_order_without_4f_moments": "none"}, "notes_on_the_results": {"notes": ["Part of Ho 5d lies far down, among the s bands, which pull its lower mark down to −14.4 eV, and can pull its centre too, which comes out at −4.27 eV, so neither is given as a value.", "Part of Al 3p lies far down, among the s bands, which pull its lower mark down to −14.7 eV, and can pull its centre too, which comes out at −7.46 eV, so neither is given as a value."]}, "run_times": {"this_property": ["Our DFT code, r²SCAN+rVV10 single point with density of states (48 atoms, 3×3×3 k-mesh, 196-point k-mesh for the density of states): 4.7 min on 16 vCPUs (AMD EPYC)."]}}